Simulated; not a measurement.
{"formula": "Ba3(UO2)2(As2O7)(AsO4)2", "space_group": "C2/c", "property": "electric field gradients and quadrupole couplings", "method": {"name": "r²SCAN", "program": "dft", "known_error": "In our tests on 74 crystals, 83 quadrupole couplings of various elements lay typically 10% from the measured ones, and within 25% four times in five, though small ones can be far off."}, "notes": ["The gradients are for atoms at rest. Vzz is the tensor's principal value of largest size. A coupling is the size of eQVzz/h, for the isotope's tabulated quadrupole moment Q (Stone, IAEA, INDC(NDS)-0833, 2021). A site's number counts its element's sites in the structure's order. The gradients are calculated with harder PAW data than usual, which can change the gradients at elements other than U by about a tenth.", "Spin–orbit coupling is left out, which can move the gradients at and beside U. In our tests it moved some heavy elements' by next to nothing, and Bi's in Bi₂Se₃ by over half.", "The remaining notes are on the crystal's structure and ground state.", "Where empty 5f levels set the gap, that in r²SCAN can be far narrower than a hybrid functional's, and we haven't tested it against measurement.", "With spin–orbit coupling a gap in r²SCAN is usually too narrow, so it needn't be nearer the real one than the gap without."], "caution": "Some of these results are doubtful; see the notes after them.", "values": {"sites": {"Ba1": {"Vzz_1e21_V_per_m2": 5.95, "asymmetry": 0.4, "isotope": "137Ba", "quadrupole_coupling_size_MHz": 33.9, "highest_NQR_line_MHz": 17.4}, "Ba2": {"Vzz_1e21_V_per_m2": -6.73, "asymmetry": 0.93, "isotope": "137Ba", "quadrupole_coupling_size_MHz": 38.4, "highest_NQR_line_MHz": 21.8}, "U": {"Vzz_1e21_V_per_m2": 90.3, "asymmetry": 0.37, "Vzz_axis": "towards a neighbouring O"}, "As1": {"Vzz_1e21_V_per_m2": 14.8, "asymmetry": 0.5, "isotope": "75As", "quadrupole_coupling_size_MHz": 111, "highest_NQR_line_MHz": 57.8}, "As2": {"Vzz_1e21_V_per_m2": 2.37, "asymmetry": 0.79, "isotope": "75As", "quadrupole_coupling_size_MHz": 17.9, "highest_NQR_line_MHz": 9.82}, "O1": {"Vzz_1e21_V_per_m2": 13.7, "asymmetry": 0.65, "isotope": "17O", "quadrupole_coupling_size_MHz": 8.51, "highest_NQR_line_MHz": 2.38}, "O2": {"Vzz_1e21_V_per_m2": 13.0, "asymmetry": 0.22, "isotope": "17O", "quadrupole_coupling_size_MHz": 8.06, "highest_NQR_line_MHz": 2.39}, "O3": {"Vzz_1e21_V_per_m2": 12.3, "asymmetry": 0.28, "isotope": "17O", "quadrupole_coupling_size_MHz": 7.62, "highest_NQR_line_MHz": 2.25}, "O4": {"Vzz_1e21_V_per_m2": 13.4, "asymmetry": 0.19, "isotope": "17O", "quadrupole_coupling_size_MHz": 8.29, "highest_NQR_line_MHz": 2.47}, "O5": {"Vzz_1e21_V_per_m2": 11.0, "asymmetry": 0.23, "isotope": "17O", "quadrupole_coupling_size_MHz": 6.8, "highest_NQR_line_MHz": 2.02}, "O6": {"Vzz_1e21_V_per_m2": -0.67, "asymmetry": 1.0, "isotope": "17O", "quadrupole_coupling_size_MHz": 0.417, "highest_NQR_line_MHz": 0.11}, "O7": {"Vzz_1e21_V_per_m2": 11.4, "asymmetry": 0.02, "isotope": "17O", "quadrupole_coupling_size_MHz": 7.04, "highest_NQR_line_MHz": 2.11}, "O8": {"Vzz_1e21_V_per_m2": 11.6, "asymmetry": 0.17, "isotope": "17O", "quadrupole_coupling_size_MHz": 7.21, "highest_NQR_line_MHz": 2.15}, "O9": {"Vzz_1e21_V_per_m2": 1.14, "asymmetry": 0.64, "isotope": "17O", "quadrupole_coupling_size_MHz": 0.703, "highest_NQR_line_MHz": 0.198}, "O10": {"Vzz_1e21_V_per_m2": 11.5, "asymmetry": 0.42, "isotope": "17O", "quadrupole_coupling_size_MHz": 7.14, "highest_NQR_line_MHz": 2.08}}}, "structure": {"cell": {"a": 19.189, "b": 9.636, "c": 9.636, "beta": 95.25}, "sites": [["Ba", "4e", 0, 0.1186, 0.25], ["Ba", "8f", 0.1321, 0.4586, 0.6053], ["U", "8f", 0.182, 0.0331, 0.0754], ["As", "8f", 0.0408, 0.2498, 0.9059], ["As", "8f", 0.1894, 0.2503, 0.3244], ["O", "4e", 0, 0.8222, 0.25], ["O", "8f", 0.0183, 0.3069, 0.4915], ["O", "8f", 0.0731, 0.0966, 0.9712], ["O", "8f", 0.0954, 0.3728, 0.8635], ["O", "8f", 0.1257, 0.2572, 0.1912], ["O", "8f", 0.1331, 0.0395, 0.7074], ["O", "8f", 0.1595, 0.1788, 0.4679], ["O", "8f", 0.212, 0.4141, 0.3696], ["O", "8f", 0.2321, 0.105, 0.9454], ["O", "8f", 0.2484, 0.3478, 0.7382]], "relaxed_in": "r²SCAN", "starting_structure": "a measured one from the Crystallography Open Database"}, "ground_state": {"method": "r²SCAN", "program": "dft", "energy_above_hull_meV_per_atom": 0, "magnetic_order": "none"}, "notes_on_the_results": {"notes": ["Where the asymmetry is near 1, Vzz's sign and axis say little.", "The remaining notes are on the crystal's structure and ground state.", "The ground state's band edges weren't searched for again with spin–orbit coupling, so its gap with that may be too wide."]}, "run_times": {"this_property": ["r²SCAN single point with electric field gradients (56 atoms, 48 k-points, 800 eV cutoff): 2.0 min on 16 vCPUs (AMD EPYC)."]}}